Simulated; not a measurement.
{"material": "MoSi₂ on Ga₂AsSb(110)", "family": "semiconductors under one contact", "design": {"semiconductor": "Ga2AsSb", "face": "(110)", "contact": "MoSi2"}, "name": "MoSi₂ on Ga₂AsSb(110)", "semiconductor": "Ga2AsSb", "semiconductor_face": "(110)", "contact": "MoSi2", "contact_structure": "MoSi₂ type", "contact_space_group": "I4/mmm", "spin": "none, so any magnetic order is left out", "terminating_element": null, "segregated_element": null, "method": "Periodic cells of alternating semiconductor and contact, each with two interfaces and its own orientation of the contact, which takes the strain. The learned potential PET-MAD chose each cell's endings and arrangement. Our DFT code then relaxed all but the semiconductor's middle in r²SCAN (PAW, 480 eV). A barrier joins r²SCAN's Fermi level to the bulk's HSE06 band edges through the electrostatic potential in that middle, with spin–orbit coupling in the valence edge. It and the interface energy are means of the cell's two interfaces. The interface energy is against the bulk semiconductor and the strained contact, whose strain energy is the learned potential's, at the chemical potentials given, which are in the middle of any range that is left free, and against the pure element for any added atoms. That with no reservoir has each cell at the potentials that favour it least, of those that the two crystals allow with the difference between the two mixed elements held as given. A relaxation has settled once its forces are under 0.12 eV/Å and the next step promises under 0.03 eV, or once they are under 0.35 eV/Å and two steps have gained under 0.03 eV.", "check_against_measurements": {"summary": "The calculated electron barriers were compared with 84 published values, for cleanly laid metals and a few silicides on 16 semiconductors, and their difference between two semiconductors under one contact was 0.42 eV off (root mean square), or 0.38 eV without two partly finished cases. Diamond, SiC, GaN and ZnO were then set aside, as their barriers had been 0.6 to 1.2 eV off in separate checks of changing the contact, and on the other eleven it was 0.30 eV off, against 0.58 eV for predicting none, with barriers that were 0.16 eV too low on average, and nearly 0.4 eV on ZnS, ZnTe and CdTe. The difference between two contacts on one III–V crystal was worse than predicting none, and so was that between two nitrides or other such compounds on Si or Ge. On Ge, counting a later comparison, six of the seven contacts that were calculated under 0.35 eV measure 0.49 to 0.60. The ordered alloys, InAs, GaSb, AlSb, AlP, BP, BAs, BeTe, CdSe, the polar faces of CdS, compound contacts on any of these but Si and Ge, hole barriers, interface energies and the effect of changing the face are unchecked.", "properties": {"electron barrier": {"bar": "missed, with an error in a change of 0.42 eV, against a bar of 0.40 and 1.50 for predicting no change, once two partly finished cases are counted", "least_change_taken_as_resolved": "0.45 eV"}}, "failed": {"a barrier's change between two contacts on one III–V crystal": "an error in a change of 0.22 eV, against a bar of 0.40 and 0.17 for predicting no change", "a barrier's change between two nitrides or other such compounds on Si or Ge": "an error in a change of 0.36 eV, against a bar of 0.40 and 0.26 for predicting no change"}}, "notes": ["arsenic's chemical potential is against its layers as r²SCAN relaxed them, which lie much further apart than in grey arsenic", "every interface is clean and at 0 K; the search lets the outer 3 to 4 Å of each crystal mix, which for a reactive metal can take up most or all of the contact, as that may be only 11 Å thick", "the search is short and can miss the lowest arrangement, and the barriers have no image lowering or band bending", "the k-mesh is shifted to leave out the zone's centre, so states at a band's very edge aren't sampled; a negative barrier means that the Fermi level lies in the band, and its size is rough", "VASP supplied the band edges' small steps from the k-mesh to the true extrema, and the spin–orbit shift", "the two mixed elements' chemical potentials differ as the energies of formation of GaAs and GaSb do, or as nearly as the contact allows", "Ga₂AsSb is an ordered crystal, which stands for the alloy with equal parts", "a parent compound's calculated gap is 0.2 to 0.4 eV too narrow, so this crystal's is probably narrower than the real alloy's"], "caution": "Some of these results are doubtful; see the notes after them.", "electron_barrier_eV": 0.09, "hole_barrier_eV": 0.33, "hse06_band_gap_eV": 0.41, "interface_energy_J_per_m2": 1.62, "interface_energy_with_no_reservoir_J_per_m2": 2.01, "values_are": "means over the cells", "cells_without_a_result": 0, "barrier_standard_error_eV": 0.09, "barrier_standard_error_is": "from these cells' scatter", "chemical_potentials_against_the_elements_eV": {"Ga": -0.2, "As": -0.63, "Sb": -0.2, "Mo": -0.71, "Si": -0.35}, "cells": [{"contact_face": "(101)", "contact_strains_percent": [5.4, -1.1], "area_angstrom2": 98.6, "formula": "As24Ga52Mo35Sb28Si64", "electron_barrier_eV": -0.03, "hole_barrier_eV": 0.44, "interface_energy_J_per_m2": 1.54, "k_mesh": [4, 2, 1], "largest_force_eV_per_angstrom": 0.051, "relaxation_settled": true, "thickest_mixed_layer_angstrom": 0.0, "contact_atoms": 99, "contact_atoms_over_3.6_angstrom_from_the_semiconductors": 61, "structure_from_the_learned_potential": {"lattice_angstrom": [[-8.351, 0.0, 0.0], [-4.176, -11.811, 0.0], [-0.561, -1.321, 41.24]], "species": ["Si", "Si", "Si", "Si", "Si", "Si", "Si", "Si", "Si", "Si", "Si", "Si", "Si", "Si", "Mo", "Mo", "Mo", "Mo", "Mo", "Mo", "Mo", "Si", "Si", "Si", "Si", "Si", "Sb", "Sb", "Ga", "Ga", "Ga", "Ga", "Sb", "Sb", "Ga", "As", "As", "Ga", "As", "As", "Ga", "Ga", "Ga", "Ga", "Ga", "Ga", "Sb", "Sb", "Sb", "Sb", "As", "Ga", "As", "Ga", "As", "Ga", "As", "Ga", "Ga", "Sb", "Ga", "Sb", "Ga", "Sb", "Ga", "Sb", "As", "Ga", "As", "Ga", "As", "Ga", "As", "Ga", "Ga", "Sb", "Ga", "Sb", "Ga", "Sb", "Ga", "Sb", "As", "Ga", "As", "Ga", "As", "Ga", "As", "Ga", "Ga", "Sb", "Ga", "Sb", "Ga", "Sb", "Ga", "Sb", "As", "As", "As", "As", "Ga", "Ga", "Ga", "Ga", "Ga", "Ga", "Ga", "Ga", "Sb", "Sb", "Sb", "Sb", "As", "As", "As", "As", "Ga", "Ga", "Ga", "Ga", "Ga", "Ga", "Ga", "Ga", "Sb", "Sb", "Sb", "Sb", "Si", "Si", "Si", "Mo", "Mo", "Mo", "Mo", "Mo", "Mo", "Mo", "Si", "Si", "Si", "Si", "Si", "Si", "Si", "Si", "Si", "Si", "Si", "Si", "Si", "Si", "Mo", "Mo", "Mo", "Mo", "Mo", "Mo", "Mo", "Si", "Si", "Si", "Si", "Si", "Si", "Si", "Si", "Si", "Si", "Si", "Si", "Si", "Si", "Mo", "Mo", "Mo", "Mo", "Mo", "Mo", "Mo", "Si", "Si", "Si", "Si", "Si", "Si", "Si", "Si", "Si", "Si", "Si", "Si", "Si", "Si", "Mo", "Mo", "Mo", "Mo", "Mo", "Mo", "Mo"], "cartesian_positions_angstrom": [[-7.025, -1.032, -15.804], [-2.875, -2.735, -15.795], [-2.879, -6.068, -15.791], [-7.053, -11.141, -15.801], [-7.05, -7.796, -15.791], [-11.229, -9.462, -15.776], [-7.039, -4.407, -15.742], [-1.057, -1.045, -14.918], [-9.416, -7.844, -14.864], [-5.268, -6.049, -14.849], [-9.423, -11.159, -14.843], [-5.235, -2.712, -14.826], [-5.237, -9.475, -14.825], [-9.406, -4.365, -14.815], [-3.432, -1.042, -13.944], [-3.53, -7.724, -13.912], [-11.825, -11.186, -13.921], [-7.678, -6.129, -13.906], [-7.636, -2.662, -13.906], [-7.654, -9.482, -13.894], [-3.413, -4.402, -13.877], [-10.082, -6.184, -13.187], [-5.97, -7.781, -13.122], [-5.855, -11.214, -13.081], [-5.871, -0.994, -13.02], [-1.714, -2.651, -12.997], [-10.295, -9.418, -12.361], [-6.315, -4.284, -12.012], [-8.209, -0.98, -11.844], [-4.307, -6.262, -11.748], [-3.907, -0.727, -11.41], [-8.37, -5.953, -11.303], [-7.052, -10.104, -11.187], [-2.25, -4.424, -11.122], [-10.432, -8.744, -9.688], [-4.15, -7.306, -9.437], [-8.328, -1.488, -9.405], [-6.361, -3.047, -9.54], [-8.368, -7.33, -9.294], [-4.284, -1.627, -9.221], [-6.218, -8.588, -9.258], [-2.1, -2.728, -9.143], [-8.295, -0.064, -7.314], [-4.18, -6.027, -7.308], [-4.214, -0.062, -7.279], [-8.352, -5.99, -7.236], [-10.429, -10.247, -7.452], [-6.269, -4.459, -7.333], [-6.251, -10.345, -7.309], [-2.088, -4.466, -7.226], [-8.351, -7.381, -5.22], [-10.439, -8.755, -5.22], [-4.176, -7.381, -5.22], [-6.264, -8.755, -5.22], [-4.176, -1.476, -5.22], [-6.264, -2.85, -5.22], [-8.351, -1.476, -5.22], [-2.088, -2.85, -5.22], [-8.351, -6.008, -3.132], [-10.439, -10.334, -3.132], [-4.176, -6.008, -3.132], [-6.264, -10.334, -3.132], [-4.176, -0.103, -3.132], [-6.264, -4.429, -3.132], [-8.351, -0.103, -3.132], [-2.088, -4.429, -3.132], [-8.351, -7.381, -1.044], [-10.439, -8.755, -1.044], [-4.176, -7.381, -1.044], [-6.264, -8.755, -1.044], [-4.176, -1.476, -1.044], [-6.264, -2.85, -1.044], [-8.351, -1.476, -1.044], [-2.088, -2.85, -1.044], [-8.351, -6.008, 1.044], [-10.439, -10.334, 1.044], [-4.176, -6.008, 1.044], [-6.264, -10.334, 1.044], [-4.176, -0.103, 1.044], [-6.264, -4.429, 1.044], [-8.351, -0.103, 1.044], [-2.088, -4.429, 1.044], [-8.351, -7.381, 3.132], [-10.439, -8.755, 3.132], [-4.176, -7.381, 3.132], [-6.264, -8.755, 3.132], [-4.176, -1.476, 3.132], [-6.264, -2.85, 3.132], [-8.351, -1.476, 3.132], [-2.088, -2.85, 3.132], [-8.351, -6.008, 5.22], [-10.439, -10.334, 5.22], [-4.176, -6.008, 5.22], [-6.264, -10.334, 5.22], [-4.176, -0.103, 5.22], [-6.264, -4.429, 5.22], [-8.351, -0.103, 5.22], [-2.088, -4.429, 5.22], [-4.178, -1.498, 7.262], [-8.349, -7.411, 7.27], [-8.353, -1.504, 7.274], [-4.178, -7.39, 7.287], [-2.087, -2.863, 7.313], [-6.257, -8.765, 7.324], [-10.447, -8.775, 7.329], [-6.267, -2.898, 7.363], [-4.154, -0.042, 9.244], [-8.388, -0.069, 9.272], [-8.362, -6.029, 9.309], [-4.17, -6.009, 9.339], [-2.077, -4.461, 9.407], [-10.466, -10.35, 9.442], [-6.251, -10.282, 9.477], [-6.278, -4.458, 9.529], [-4.097, -1.608, 11.143], [-8.404, -7.553, 11.281], [-8.407, -1.453, 11.3], [-4.134, -7.312, 11.434], [-2.011, -2.968, 11.56], [-6.298, -2.734, 11.562], [-6.209, -8.699, 11.624], [-10.506, -8.898, 11.664], [-4.078, -0.509, 13.224], [-8.376, -6.559, 13.428], [-8.441, -0.535, 13.553], [-4.099, -6.075, 13.575], [-10.36, -10.504, 13.961], [-2.039, -4.0, 14.082], [-6.275, -2.564, 14.238], [-6.262, -9.132, 14.252], [-6.328, -5.824, 14.834], [-2.184, -0.66, 14.873], [-10.518, -7.428, 14.928], [-4.587, -4.149, 15.672], [-4.59, -10.812, 15.679], [-4.606, -0.673, 15.693], [-8.774, -2.324, 15.685], [-8.768, -9.042, 15.721], [-8.776, -5.735, 15.737], [-4.577, -7.416, 15.773], [-2.842, -2.377, 16.608], [-6.981, -0.667, 16.62], [-7.008, -10.783, 16.631], [-6.998, -4.063, 16.636], [-11.169, -9.12, 16.659], [-6.988, -7.424, 16.674], [-2.802, -5.723, 16.682], [-9.38, -10.772, 17.53], [-5.197, -2.378, 17.539], [-9.38, -4.011, 17.556], [-1.018, -0.664, 17.559], [-5.197, -9.123, 17.579], [-5.195, -5.733, 17.599], [-9.368, -7.416, 17.61], [-3.417, -7.418, 18.631], [-7.593, -9.109, 18.607], [-11.772, -10.795, 18.594], [-3.42, -0.672, 18.593], [-7.592, -2.358, 18.581], [-3.422, -4.043, 18.595], [-7.595, -5.731, 18.619], [-5.819, -7.42, 19.569], [-9.995, -9.112, 19.562], [-5.821, -10.796, 19.553], [-5.815, -0.669, 19.537], [-1.643, -2.35, 19.547], [-5.82, -4.036, 19.554], [-9.993, -5.723, 19.566], [-8.185, -7.421, 20.544], [-4.01, -9.109, 20.538], [-8.184, -10.792, 20.528], [-8.181, -0.67, 20.526], [-4.006, -2.354, 20.526], [-8.184, -4.034, 20.531], [-4.01, -5.723, 20.542], [-10.582, -7.417, 21.524], [-6.407, -9.108, 21.52], [-10.582, -10.794, 21.516], [-2.228, -0.67, 21.514], [-6.405, -2.357, 21.508], [-2.229, -4.041, 21.515], [-6.405, -5.728, 21.526], [-4.626, -7.412, 22.502], [-8.802, -9.103, 22.502], [-4.623, -10.789, 22.497], [-4.624, -0.666, 22.487], [-8.796, -2.354, 22.489], [-4.624, -4.044, 22.496], [-8.798, -5.732, 22.502], [-6.992, -7.407, 23.481], [-11.167, -9.099, 23.475], [-6.988, -10.789, 23.467], [-6.987, -0.665, 23.468], [-2.811, -2.355, 23.462], [-6.985, -4.044, 23.477], [-2.808, -5.729, 23.474], [-9.391, -7.418, 24.439], [-5.219, -9.099, 24.432], [-9.397, -10.794, 24.435], [-1.038, -0.666, 24.428], [-5.213, -2.355, 24.423], [-9.384, -4.046, 24.43], [-5.212, -5.726, 24.45]]}, "structure_relaxed_in_r2scan": {"lattice_angstrom": [[-8.351, 0.0, 0.0], [-4.176, -11.811, 0.0], [-0.552, -1.321, 41.226]], "species": ["Si", "Si", "Si", "Si", "Si", "Si", "Si", "Si", "Si", "Si", "Si", "Si", "Si", "Si", "Mo", "Mo", "Mo", "Mo", "Mo", "Mo", "Mo", "Si", "Si", "Si", "Si", "Si", "Sb", "Sb", "Ga", "Ga", "Ga", "Ga", "Sb", "Sb", "Ga", "As", "As", "Ga", "As", "As", "Ga", "Ga", "Ga", "Ga", "Ga", "Ga", "Sb", "Sb", "Sb", "Sb", "As", "Ga", "As", "Ga", "As", "Ga", "As", "Ga", "Ga", "Sb", "Ga", "Sb", "Ga", "Sb", "Ga", "Sb", "As", "Ga", "As", "Ga", "As", "Ga", "As", "Ga", "Ga", "Sb", "Ga", "Sb", "Ga", "Sb", "Ga", "Sb", "As", "Ga", "As", "Ga", "As", "Ga", "As", "Ga", "Ga", "Sb", "Ga", "Sb", "Ga", "Sb", "Ga", "Sb", "As", "As", "As", "As", "Ga", "Ga", "Ga", "Ga", "Ga", "Ga", "Ga", "Ga", "Sb", "Sb", "Sb", "Sb", "As", "As", "As", "As", "Ga", "Ga", "Ga", "Ga", "Ga", "Ga", "Ga", "Ga", "Sb", "Sb", "Sb", "Sb", "Si", "Si", "Si", "Mo", "Mo", "Mo", "Mo", "Mo", "Mo", "Mo", "Si", "Si", "Si", "Si", "Si", "Si", "Si", "Si", "Si", "Si", "Si", "Si", "Si", "Si", "Mo", "Mo", "Mo", "Mo", "Mo", "Mo", "Mo", "Si", "Si", "Si", "Si", "Si", "Si", "Si", "Si", "Si", "Si", "Si", "Si", "Si", "Si", "Mo", "Mo", "Mo", "Mo", "Mo", "Mo", "Mo", "Si", "Si", "Si", "Si", "Si", "Si", "Si", "Si", "Si", "Si", "Si", "Si", "Si", "Si", "Mo", "Mo", "Mo", "Mo", "Mo", "Mo", "Mo"], "cartesian_positions_angstrom": [[-7.073, -1.008, -15.799], [-2.919, -2.726, -15.777], [-2.922, -6.052, -15.763], [-7.088, -11.125, -15.788], [-7.081, -7.784, -15.779], [-11.256, -9.464, -15.778], [-7.076, -4.366, -15.755], [-1.101, -1.025, -14.922], [-9.434, -7.842, -14.864], [-5.289, -6.027, -14.853], [-9.46, -11.169, -14.831], [-5.282, -2.678, -14.808], [-5.282, -9.515, -14.818], [-9.451, -4.333, -14.804], [-3.472, -1.024, -13.938], [-3.568, -7.737, -13.88], [-11.871, -11.181, -13.928], [-7.706, -6.088, -13.867], [-7.698, -2.632, -13.922], [-7.688, -9.469, -13.886], [-3.498, -4.395, -13.787], [-10.112, -6.186, -13.208], [-6.003, -7.773, -13.167], [-5.881, -11.26, -13.028], [-5.941, -0.978, -12.966], [-1.733, -2.577, -12.989], [-10.288, -9.44, -12.414], [-6.188, -4.234, -12.179], [-8.207, -0.92, -11.821], [-4.134, -6.34, -11.706], [-4.025, -0.661, -11.394], [-8.333, -5.952, -11.329], [-7.057, -10.078, -11.179], [-2.211, -4.416, -11.118], [-10.373, -8.768, -9.729], [-4.11, -7.321, -9.4], [-8.264, -1.509, -9.422], [-6.319, -3.123, -9.576], [-8.332, -7.297, -9.29], [-4.275, -1.644, -9.215], [-6.201, -8.582, -9.274], [-2.068, -2.704, -9.15], [-8.279, -0.074, -7.32], [-4.151, -6.01, -7.291], [-4.227, -0.071, -7.284], [-8.352, -5.984, -7.225], [-10.428, -10.236, -7.454], [-6.256, -4.471, -7.323], [-6.25, -10.354, -7.325], [-2.069, -4.445, -7.232], [-8.351, -7.381, -5.22], [-10.439, -8.755, -5.22], [-4.176, -7.381, -5.22], [-6.264, -8.755, -5.22], [-4.176, -1.476, -5.22], [-6.264, -2.85, -5.22], [-8.351, -1.476, -5.22], [-2.088, -2.85, -5.22], [-8.351, -6.008, -3.132], [-10.439, -10.334, -3.132], [-4.176, -6.008, -3.132], [-6.264, -10.334, -3.132], [-4.176, -0.103, -3.132], [-6.264, -4.429, -3.132], [-8.351, -0.103, -3.132], [-2.088, -4.429, -3.132], [-8.351, -7.381, -1.044], [-10.439, -8.755, -1.044], [-4.176, -7.381, -1.044], [-6.264, -8.755, -1.044], [-4.176, -1.476, -1.044], [-6.264, -2.85, -1.044], [-8.351, -1.476, -1.044], [-2.088, -2.85, -1.044], [-8.351, -6.008, 1.044], [-10.439, -10.334, 1.044], [-4.176, -6.008, 1.044], [-6.264, -10.334, 1.044], [-4.176, -0.103, 1.044], [-6.264, -4.429, 1.044], [-8.351, -0.103, 1.044], [-2.088, -4.429, 1.044], [-8.351, -7.381, 3.132], [-10.439, -8.755, 3.132], [-4.176, -7.381, 3.132], [-6.264, -8.755, 3.132], [-4.176, -1.476, 3.132], [-6.264, -2.85, 3.132], [-8.351, -1.476, 3.132], [-2.088, -2.85, 3.132], [-8.351, -6.008, 5.22], [-10.439, -10.334, 5.22], [-4.176, -6.008, 5.22], [-6.264, -10.334, 5.22], [-4.176, -0.103, 5.22], [-6.264, -4.429, 5.22], [-8.351, -0.103, 5.22], [-2.088, -4.429, 5.22], [-4.179, -1.514, 7.254], [-8.348, -7.411, 7.267], [-8.352, -1.524, 7.257], [-4.18, -7.395, 7.274], [-2.088, -2.876, 7.329], [-6.259, -8.767, 7.332], [-10.444, -8.77, 7.332], [-6.266, -2.918, 7.391], [-4.137, -0.053, 9.233], [-8.398, -0.098, 9.251], [-8.371, -6.059, 9.332], [-4.16, -6.043, 9.344], [-2.08, -4.481, 9.412], [-10.467, -10.389, 9.411], [-6.243, -10.296, 9.464], [-6.276, -4.492, 9.555], [-4.098, -1.62, 11.129], [-8.419, -7.586, 11.3], [-8.427, -1.461, 11.29], [-4.12, -7.35, 11.435], [-2.011, -3.018, 11.597], [-6.307, -2.735, 11.578], [-6.202, -8.738, 11.629], [-10.507, -8.984, 11.652], [-4.079, -0.527, 13.221], [-8.331, -6.561, 13.437], [-8.51, -0.558, 13.544], [-4.08, -6.044, 13.558], [-10.421, -10.446, 14.061], [-2.031, -3.998, 14.147], [-6.274, -2.51, 14.271], [-6.263, -9.082, 14.28], [-6.302, -5.81, 14.791], [-2.176, -0.626, 14.898], [-10.514, -7.366, 14.959], [-4.564, -4.146, 15.663], [-4.566, -10.786, 15.676], [-4.595, -0.626, 15.673], [-8.748, -2.278, 15.689], [-8.745, -8.978, 15.73], [-8.759, -5.703, 15.756], [-4.552, -7.409, 15.786], [-2.833, -2.356, 16.58], [-6.98, -0.644, 16.615], [-6.99, -10.742, 16.624], [-6.979, -4.038, 16.617], [-11.157, -9.096, 16.658], [-6.977, -7.386, 16.651], [-2.79, -5.7, 16.689], [-9.367, -10.74, 17.548], [-5.19, -2.362, 17.543], [-9.365, -3.981, 17.58], [-0.999, -0.635, 17.566], [-5.192, -9.095, 17.602], [-5.178, -5.718, 17.597], [-9.349, -7.391, 17.626], [-3.408, -7.395, 18.636], [-7.589, -9.093, 18.621], [-11.764, -10.767, 18.595], [-3.419, -0.649, 18.567], [-7.587, -2.338, 18.585], [-3.418, -4.009, 18.594], [-7.582, -5.704, 18.611], [-5.82, -7.399, 19.571], [-9.997, -9.086, 19.569], [-5.823, -10.773, 19.556], [-5.815, -0.649, 19.534], [-1.647, -2.33, 19.544], [-5.821, -4.018, 19.557], [-9.993, -5.703, 19.566], [-8.183, -7.397, 20.534], [-4.007, -9.085, 20.536], [-8.186, -10.779, 20.516], [-8.182, -0.651, 20.513], [-4.008, -2.329, 20.513], [-8.181, -4.017, 20.526], [-4.01, -5.707, 20.531], [-10.583, -7.396, 21.539], [-6.41, -9.082, 21.53], [-10.584, -10.772, 21.514], [-2.237, -0.65, 21.502], [-6.408, -2.335, 21.508], [-2.236, -4.02, 21.513], [-6.409, -5.708, 21.528], [-4.638, -7.4, 22.514], [-8.813, -9.082, 22.51], [-4.638, -10.77, 22.495], [-4.637, -0.651, 22.489], [-8.811, -2.335, 22.49], [-4.639, -4.022, 22.498], [-8.815, -5.714, 22.499], [-7.004, -7.391, 23.477], [-11.175, -9.084, 23.473], [-6.997, -10.777, 23.46], [-6.998, -0.65, 23.454], [-2.826, -2.336, 23.453], [-6.998, -4.022, 23.465], [-2.824, -5.709, 23.468], [-9.405, -7.392, 24.467], [-5.225, -9.08, 24.454], [-9.407, -10.78, 24.426], [-1.055, -0.643, 24.411], [-5.235, -2.339, 24.427], [-9.406, -4.042, 24.425], [-5.228, -5.706, 24.453]]}}, {"contact_face": "(001)", "contact_strains_percent": [6.5, 0.4], "area_angstrom2": 98.6, "formula": "As24Ga52Mo36Sb29Si55", "electron_barrier_eV": 0.02, "hole_barrier_eV": 0.39, "interface_energy_J_per_m2": 1.58, "rough_electron_barriers_at_the_semiconductors_upper_and_lower_faces_from_the_field_in_its_middle_eV": [-0.03, 0.07], "k_mesh": [4, 4, 1], "largest_force_eV_per_angstrom": 0.069, "relaxation_settled": true, "thickest_mixed_layer_angstrom": 2.4, "contact_atoms": 91, "contact_atoms_over_3.6_angstrom_from_the_semiconductors": 54, "structure_from_the_learned_potential": {"lattice_angstrom": [[8.351, 5.905, 0.0], [-8.351, 5.905, 0.0], [-3.262, -1.625, 40.437]], "species": ["Si", "Si", "Si", "Si", "Si", "Si", "Si", "Si", "Si", "Si", "Si", "Si", "Si", "Si", "Si", "Si", "Si", "Si", "Mo", "Mo", "Mo", "Mo", "Mo", "Mo", "Mo", "Mo", "Mo", "Ga", "Ga", "Ga", "Ga", "Sb", "Sb", "Sb", "Sb", "Sb", "As", "As", "As", "As", "Ga", "Ga", "Ga", "Ga", "Ga", "Ga", "Ga", "Ga", "Sb", "Sb", "Sb", "Sb", "As", "Ga", "As", "Ga", "As", "Ga", "As", "Ga", "Ga", "Sb", "Ga", "Sb", "Ga", "Sb", "Ga", "Sb", "As", "Ga", "As", "Ga", "As", "Ga", "As", "Ga", "Ga", "Sb", "Ga", "Sb", "Ga", "Sb", "Ga", "Sb", "As", "Ga", "As", "Ga", "As", "Ga", "As", "Ga", "Ga", "Sb", "Ga", "Sb", "Ga", "Sb", "Ga", "Sb", "As", "As", "As", "As", "Ga", "Ga", "Ga", "Ga", "Ga", "Ga", "Sb", "Sb", "Ga", "Sb", "Ga", "Sb", "Ga", "Ga", "Ga", "As", "As", "As", "As", "Si", "Sb", "Sb", "Sb", "Sb", "Ga", "Ga", "Ga", "Ga", "Ga", "Mo", "Mo", "Mo", "Mo", "Mo", "Mo", "Mo", "Mo", "Mo", "Si", "Si", "Si", "Si", "Si", "Si", "Si", "Si", "Si", "Si", "Si", "Si", "Si", "Si", "Si", "Si", "Si", "Si", "Mo", "Mo", "Mo", "Mo", "Mo", "Mo", "Mo", "Mo", "Mo", "Si", "Si", "Si", "Si", "Si", "Si", "Si", "Si", "Si", "Si", "Si", "Si", "Si", "Si", "Si", "Si", "Si", "Si", "Mo", "Mo", "Mo", "Mo", "Mo", "Mo", "Mo", "Mo", "Mo"], "cartesian_positions_angstrom": [[1.495, 4.275, -15.982], [0.554, 8.858, -15.985], [-4.084, 8.203, -15.982], [-3.148, 3.607, -15.983], [-5.945, 5.573, -15.979], [-1.296, 6.23, -15.978], [3.343, 6.88, -15.977], [-0.371, 1.638, -15.975], [6.127, 4.93, -15.972], [2.883, 9.179, -14.696], [-1.778, 8.536, -14.683], [1.953, 1.964, -14.668], [-0.82, 3.927, -14.663], [1.012, 6.573, -14.656], [3.819, 4.581, -14.651], [-3.637, 5.918, -14.658], [0.089, 11.163, -14.65], [5.662, 7.23, -14.645], [1.512, 4.258, -13.475], [0.527, 8.845, -13.479], [-3.168, 3.592, -13.466], [3.358, 6.901, -13.454], [-1.304, 6.259, -13.452], [-5.951, 5.577, -13.448], [-4.089, 8.182, -13.452], [6.129, 4.938, -13.443], [-0.349, 1.646, -13.435], [-0.816, 4.017, -12.052], [3.832, 4.614, -12.02], [0.085, 11.136, -12.008], [-3.624, 5.809, -12.018], [2.808, 9.172, -11.885], [-1.822, 8.513, -11.83], [1.03, 6.44, -11.742], [1.958, 1.955, -11.752], [5.76, 7.278, -11.685], [-0.092, 4.274, -9.435], [0.051, 10.54, -9.407], [4.104, 4.413, -9.41], [-3.99, 4.702, -9.351], [-2.036, 9.153, -9.291], [2.219, 9.326, -9.267], [2.045, 3.015, -9.297], [-2.206, 2.98, -9.308], [-0.013, 5.754, -7.385], [4.105, 5.778, -7.326], [0.007, 11.746, -7.264], [-4.088, 5.864, -7.224], [2.068, 7.42, -7.423], [-2.02, 7.431, -7.33], [6.207, 7.31, -7.266], [-6.234, 7.343, -7.255], [-4.176, 4.429, -5.22], [2.088, 8.96, -5.22], [0.0, 10.334, -5.22], [-2.088, 8.96, -5.22], [0.0, 4.429, -5.22], [-2.088, 3.055, -5.22], [4.176, 4.429, -5.22], [2.088, 3.055, -5.22], [-4.176, 5.803, -3.132], [2.088, 7.381, -3.132], [0.0, 11.708, -3.132], [-2.088, 7.381, -3.132], [0.0, 5.803, -3.132], [6.264, 7.381, -3.132], [4.176, 5.803, -3.132], [-6.264, 7.381, -3.132], [-4.176, 4.429, -1.044], [2.088, 8.96, -1.044], [0.0, 10.334, -1.044], [-2.088, 8.96, -1.044], [0.0, 4.429, -1.044], [-2.088, 3.055, -1.044], [4.176, 4.429, -1.044], [2.088, 3.055, -1.044], [-4.176, 5.803, 1.044], [2.088, 7.381, 1.044], [0.0, 11.708, 1.044], [-2.088, 7.381, 1.044], [0.0, 5.803, 1.044], [6.264, 7.381, 1.044], [4.176, 5.803, 1.044], [-6.264, 7.381, 1.044], [-4.176, 4.429, 3.132], [2.088, 8.96, 3.132], [0.0, 10.334, 3.132], [-2.088, 8.96, 3.132], [0.0, 4.429, 3.132], [-2.088, 3.055, 3.132], [4.176, 4.429, 3.132], [2.088, 3.055, 3.132], [-4.176, 5.803, 5.22], [2.088, 7.381, 5.22], [0.0, 11.708, 5.22], [-2.088, 7.381, 5.22], [0.0, 5.803, 5.22], [6.264, 7.381, 5.22], [4.176, 5.803, 5.22], [-6.264, 7.381, 5.22], [4.184, 4.388, 7.263], [0.005, 4.401, 7.276], [-4.206, 4.438, 7.309], [0.008, 10.369, 7.342], [2.072, 8.983, 7.276], [-2.094, 3.065, 7.299], [-2.066, 8.954, 7.31], [2.084, 3.006, 7.37], [4.217, 5.812, 9.272], [0.03, 5.803, 9.313], [2.11, 7.341, 9.293], [-2.132, 7.273, 9.338], [-4.258, 5.784, 9.418], [6.29, 7.395, 9.391], [-0.019, 11.683, 9.513], [-6.281, 7.464, 9.627], [-2.018, 3.215, 11.33], [2.034, 8.907, 11.337], [-2.252, 8.856, 11.369], [4.249, 4.642, 11.416], [0.142, 4.57, 11.452], [-4.237, 4.381, 11.46], [-0.126, 10.143, 11.493], [2.235, 3.324, 11.632], [-2.663, 7.307, 13.7], [-7.288, 6.541, 13.766], [1.947, 7.854, 13.779], [-1.833, 2.608, 13.861], [0.11, 5.213, 14.033], [-4.527, 4.626, 14.037], [4.678, 5.761, 14.048], [2.784, 3.28, 14.053], [-0.815, 9.948, 14.068], [-0.365, 7.564, 15.45], [-2.228, 4.953, 15.459], [7.036, 6.269, 15.47], [-5.0, 6.906, 15.467], [4.252, 8.194, 15.468], [2.386, 5.596, 15.47], [-3.168, 9.505, 15.49], [1.5, 10.18, 15.49], [0.502, 2.946, 15.502], [-4.545, 4.603, 16.665], [0.077, 5.275, 16.666], [-2.694, 7.24, 16.667], [2.872, 3.286, 16.67], [-7.35, 6.581, 16.672], [-0.841, 9.841, 16.675], [4.703, 5.928, 16.674], [1.939, 7.877, 16.684], [-1.781, 2.648, 16.705], [-2.238, 4.941, 17.988], [-0.382, 7.559, 17.99], [-5.025, 6.899, 17.99], [7.042, 6.241, 17.994], [2.395, 5.581, 17.994], [4.254, 8.217, 17.996], [1.479, 10.19, 17.995], [-3.168, 9.526, 17.999], [0.546, 2.963, 18.002], [-2.701, 7.231, 19.296], [-0.845, 9.854, 19.293], [-7.343, 6.573, 19.299], [0.079, 5.263, 19.293], [1.937, 7.886, 19.301], [-4.556, 4.606, 19.292], [2.862, 3.291, 19.298], [4.718, 5.917, 19.295], [-1.778, 2.638, 19.303], [-3.168, 9.528, 20.564], [7.039, 6.248, 20.563], [0.544, 2.966, 20.567], [-0.384, 7.559, 20.56], [1.473, 10.184, 20.565], [-5.023, 6.904, 20.56], [2.4, 5.592, 20.564], [4.256, 8.216, 20.566], [-2.24, 4.936, 20.563], [-2.705, 7.232, 21.886], [-0.848, 9.858, 21.888], [-7.344, 6.575, 21.889], [0.081, 5.264, 21.888], [1.936, 7.886, 21.89], [-4.56, 4.609, 21.888], [2.864, 3.295, 21.89], [4.719, 5.92, 21.889], [-1.775, 2.638, 21.892], [-2.24, 4.936, 23.157], [-0.386, 7.557, 23.152], [1.469, 10.182, 23.162], [0.547, 2.967, 23.163], [2.401, 5.592, 23.16], [4.257, 8.215, 23.162], [-5.027, 6.903, 23.152], [-3.17, 9.529, 23.162], [7.039, 6.245, 23.154]]}, "structure_relaxed_in_r2scan": {"lattice_angstrom": [[8.351, 5.905, 0.0], [-8.351, 5.905, 0.0], [-3.266, -1.604, 40.386]], "species": ["Si", "Si", "Si", "Si", "Si", "Si", "Si", "Si", "Si", "Si", "Si", "Si", "Si", "Si", "Si", "Si", "Si", "Si", "Mo", "Mo", "Mo", "Mo", "Mo", "Mo", "Mo", "Mo", "Mo", "Ga", "Ga", "Ga", "Ga", "Sb", "Sb", "Sb", "Sb", "Sb", "As", "As", "As", "As", "Ga", "Ga", "Ga", "Ga", "Ga", "Ga", "Ga", "Ga", "Sb", "Sb", "Sb", "Sb", "As", "Ga", "As", "Ga", "As", "Ga", "As", "Ga", "Ga", "Sb", "Ga", "Sb", "Ga", "Sb", "Ga", "Sb", "As", "Ga", "As", "Ga", "As", "Ga", "As", "Ga", "Ga", "Sb", "Ga", "Sb", "Ga", "Sb", "Ga", "Sb", "As", "Ga", "As", "Ga", "As", "Ga", "As", "Ga", "Ga", "Sb", "Ga", "Sb", "Ga", "Sb", "Ga", "Sb", "As", "As", "As", "As", "Ga", "Ga", "Ga", "Ga", "Ga", "Ga", "Sb", "Sb", "Ga", "Sb", "Ga", "Sb", "Ga", "Ga", "Ga", "As", "As", "As", "As", "Si", "Sb", "Sb", "Sb", "Sb", "Ga", "Ga", "Ga", "Ga", "Ga", "Mo", "Mo", "Mo", "Mo", "Mo", "Mo", "Mo", "Mo", "Mo", "Si", "Si", "Si", "Si", "Si", "Si", "Si", "Si", "Si", "Si", "Si", "Si", "Si", "Si", "Si", "Si", "Si", "Si", "Mo", "Mo", "Mo", "Mo", "Mo", "Mo", "Mo", "Mo", "Mo", "Si", "Si", "Si", "Si", "Si", "Si", "Si", "Si", "Si", "Si", "Si", "Si", "Si", "Si", "Si", "Si", "Si", "Si", "Mo", "Mo", "Mo", "Mo", "Mo", "Mo", "Mo", "Mo", "Mo"], "cartesian_positions_angstrom": [[1.496, 4.243, -15.956], [0.558, 8.809, -15.96], [-4.083, 8.161, -15.959], [-3.147, 3.566, -15.953], [-5.936, 5.528, -15.954], [-1.288, 6.192, -15.954], [3.347, 6.849, -15.952], [-0.365, 1.599, -15.955], [6.134, 4.893, -15.95], [2.87, 9.161, -14.66], [-1.81, 8.519, -14.656], [1.956, 1.914, -14.645], [-0.825, 3.883, -14.629], [1.038, 6.506, -14.604], [3.827, 4.534, -14.624], [-3.624, 5.88, -14.615], [0.106, 11.116, -14.616], [5.688, 7.185, -14.612], [1.514, 4.196, -13.438], [0.505, 8.768, -13.446], [-3.15, 3.532, -13.423], [3.391, 6.882, -13.415], [-1.31, 6.242, -13.416], [-5.933, 5.556, -13.408], [-4.114, 8.135, -13.412], [6.145, 4.906, -13.419], [-0.331, 1.618, -13.393], [-0.804, 4.008, -12.002], [3.834, 4.623, -11.982], [0.107, 11.109, -11.944], [-3.62, 5.736, -11.903], [2.753, 9.129, -11.861], [-1.869, 8.462, -11.799], [1.084, 6.381, -11.671], [1.966, 1.888, -11.72], [5.817, 7.269, -11.615], [-0.121, 4.245, -9.425], [0.048, 10.551, -9.415], [4.074, 4.394, -9.426], [-3.975, 4.753, -9.342], [-2.046, 9.159, -9.285], [2.239, 9.355, -9.273], [2.018, 2.989, -9.298], [-2.24, 2.977, -9.283], [-0.011, 5.761, -7.392], [4.09, 5.776, -7.331], [-0.0, 11.756, -7.261], [-4.085, 5.897, -7.201], [2.074, 7.437, -7.432], [-2.015, 7.443, -7.321], [6.193, 7.299, -7.247], [-6.243, 7.345, -7.245], [-4.176, 4.429, -5.22], [2.088, 8.96, -5.22], [0.0, 10.334, -5.22], [-2.088, 8.96, -5.22], [0.0, 4.429, -5.22], [-2.088, 3.055, -5.22], [4.176, 4.429, -5.22], [2.088, 3.055, -5.22], [-4.176, 5.803, -3.132], [2.088, 7.381, -3.132], [0.0, 11.708, -3.132], [-2.088, 7.381, -3.132], [0.0, 5.803, -3.132], [6.264, 7.381, -3.132], [4.176, 5.803, -3.132], [-6.264, 7.381, -3.132], [-4.176, 4.429, -1.044], [2.088, 8.96, -1.044], [0.0, 10.334, -1.044], [-2.088, 8.96, -1.044], [0.0, 4.429, -1.044], [-2.088, 3.055, -1.044], [4.176, 4.429, -1.044], [2.088, 3.055, -1.044], [-4.176, 5.803, 1.044], [2.088, 7.381, 1.044], [0.0, 11.708, 1.044], [-2.088, 7.381, 1.044], [0.0, 5.803, 1.044], [6.264, 7.381, 1.044], [4.176, 5.803, 1.044], [-6.264, 7.381, 1.044], [-4.176, 4.429, 3.132], [2.088, 8.96, 3.132], [0.0, 10.334, 3.132], [-2.088, 8.96, 3.132], [0.0, 4.429, 3.132], [-2.088, 3.055, 3.132], [4.176, 4.429, 3.132], [2.088, 3.055, 3.132], [-4.176, 5.803, 5.22], [2.088, 7.381, 5.22], [0.0, 11.708, 5.22], [-2.088, 7.381, 5.22], [0.0, 5.803, 5.22], [6.264, 7.381, 5.22], [4.176, 5.803, 5.22], [-6.264, 7.381, 5.22], [4.181, 4.401, 7.269], [0.005, 4.412, 7.277], [-4.214, 4.445, 7.313], [0.007, 10.39, 7.357], [2.065, 8.999, 7.27], [-2.095, 3.081, 7.298], [-2.065, 8.971, 7.308], [2.078, 3.014, 7.374], [4.219, 5.852, 9.259], [0.029, 5.82, 9.311], [2.1, 7.358, 9.283], [-2.142, 7.269, 9.314], [-4.272, 5.795, 9.43], [6.289, 7.426, 9.393], [-0.027, 11.707, 9.547], [-6.274, 7.499, 9.643], [-2.026, 3.242, 11.344], [1.993, 8.892, 11.345], [-2.298, 8.83, 11.357], [4.265, 4.687, 11.402], [0.139, 4.602, 11.461], [-4.281, 4.38, 11.48], [-0.177, 10.118, 11.496], [2.246, 3.358, 11.63], [-2.617, 7.298, 13.675], [-7.22, 6.53, 13.731], [1.94, 7.818, 13.769], [-1.885, 2.584, 13.857], [0.126, 5.199, 13.984], [-4.524, 4.637, 14.012], [4.638, 5.693, 13.957], [2.746, 3.244, 14.027], [-0.782, 9.958, 14.036], [-0.361, 7.552, 15.42], [-2.209, 4.951, 15.439], [7.022, 6.255, 15.447], [-4.965, 6.908, 15.451], [4.222, 8.158, 15.442], [2.383, 5.588, 15.453], [-3.156, 9.472, 15.465], [1.508, 10.149, 15.472], [0.481, 2.904, 15.478], [-4.534, 4.58, 16.651], [0.082, 5.253, 16.652], [-2.664, 7.218, 16.654], [2.859, 3.286, 16.65], [-7.33, 6.546, 16.637], [-0.835, 9.821, 16.659], [4.699, 5.899, 16.649], [1.933, 7.856, 16.675], [-1.812, 2.64, 16.688], [-2.235, 4.921, 17.984], [-0.376, 7.542, 17.987], [-5.022, 6.885, 17.986], [7.045, 6.226, 17.986], [2.398, 5.56, 17.988], [4.252, 8.193, 17.987], [1.481, 10.182, 17.987], [-3.169, 9.508, 17.988], [0.544, 2.938, 17.989], [-2.696, 7.214, 19.276], [-0.843, 9.836, 19.264], [-7.343, 6.557, 19.275], [0.079, 5.245, 19.267], [1.938, 7.868, 19.284], [-4.55, 4.587, 19.265], [2.865, 3.274, 19.27], [4.716, 5.898, 19.267], [-1.781, 2.617, 19.282], [-3.166, 9.508, 20.537], [7.039, 6.232, 20.536], [0.541, 2.95, 20.537], [-0.381, 7.537, 20.537], [1.477, 10.162, 20.538], [-5.018, 6.884, 20.535], [2.399, 5.578, 20.541], [4.254, 8.199, 20.539], [-2.237, 4.916, 20.541], [-2.706, 7.215, 21.878], [-0.847, 9.843, 21.88], [-7.346, 6.557, 21.875], [0.084, 5.246, 21.882], [1.935, 7.87, 21.882], [-4.56, 4.594, 21.881], [2.865, 3.275, 21.88], [4.722, 5.898, 21.879], [-1.772, 2.615, 21.882], [-2.243, 4.918, 23.142], [-0.38, 7.54, 23.139], [1.466, 10.166, 23.151], [0.55, 2.95, 23.151], [2.407, 5.574, 23.142], [4.26, 8.198, 23.155], [-5.026, 6.881, 23.134], [-3.17, 9.514, 23.15], [7.041, 6.226, 23.136]]}}, {"contact_face": "(001)", "contact_strains_percent": [6.5, 0.4], "area_angstrom2": 98.6, "formula": "As25Ga53Mo36Sb28Si55", "electron_barrier_eV": 0.27, "hole_barrier_eV": 0.14, "interface_energy_J_per_m2": 1.75, "k_mesh": [4, 2, 1], "largest_force_eV_per_angstrom": 0.092, "relaxation_settled": true, "thickest_mixed_layer_angstrom": 0.0, "contact_atoms": 91, "contact_atoms_over_3.6_angstrom_from_the_semiconductors": 55, "structure_from_the_learned_potential": {"lattice_angstrom": [[4.176, 5.905, 0.0], [-12.527, 5.905, 0.0], [-3.738, 3.202, 40.516]], "species": ["Si", "Si", "Si", "Si", "Si", "Si", "Si", "Si", "Si", "Si", "Si", "Si", "Si", "Si", "Si", "Si", "Si", "Si", "Mo", "Mo", "Mo", "Mo", "Mo", "Mo", "Mo", "Mo", "Mo", "Ga", "Ga", "Ga", "Ga", "Ga", "Sb", "Sb", "Sb", "Sb", "As", "As", "As", "As", "Ga", "Ga", "Ga", "Ga", "Ga", "Ga", "Ga", "Ga", "Sb", "Sb", "Sb", "Sb", "As", "Ga", "As", "Ga", "As", "Ga", "As", "Ga", "Ga", "Sb", "Ga", "Sb", "Ga", "Sb", "Ga", "Sb", "As", "Ga", "As", "Ga", "As", "Ga", "As", "Ga", "Ga", "Sb", "Ga", "Sb", "Ga", "Sb", "Ga", "Sb", "As", "Ga", "As", "Ga", "As", "Ga", "As", "Ga", "Ga", "Sb", "Ga", "Sb", "Ga", "Sb", "Ga", "Sb", "As", "As", "As", "As", "Ga", "Ga", "Ga", "Ga", "Ga", "Ga", "Sb", "Ga", "Ga", "Sb", "Sb", "Sb", "As", "Ga", "Ga", "As", "Ga", "As", "As", "Ga", "Ga", "As", "Sb", "Sb", "Sb", "Sb", "Ga", "Ga", "Ga", "Si", "Mo", "Mo", "Mo", "Mo", "Mo", "Mo", "Mo", "Mo", "Mo", "Si", "Si", "Si", "Si", "Si", "Si", "Si", "Si", "Si", "Si", "Si", "Si", "Si", "Si", "Si", "Si", "Si", "Si", "Mo", "Mo", "Mo", "Mo", "Mo", "Mo", "Mo", "Mo", "Mo", "Si", "Si", "Si", "Si", "Si", "Si", "Si", "Si", "Si", "Si", "Si", "Si", "Si", "Si", "Si", "Si", "Si", "Si", "Mo", "Mo", "Mo", "Mo", "Mo", "Mo", "Mo", "Mo", "Mo"], "cartesian_positions_angstrom": [[-6.778, 8.62, -15.996], [-10.499, 5.996, -15.999], [-3.555, 7.946, -15.997], [-10.038, 9.279, -16.0], [-0.754, 4.004, -16.001], [-0.29, 7.284, -15.998], [-4.006, 4.649, -15.994], [-7.246, 5.329, -15.985], [2.957, 6.648, -15.988], [-8.646, 7.335, -14.698], [-2.17, 5.981, -14.701], [-5.88, 3.349, -14.697], [-2.634, 2.704, -14.69], [1.118, 5.315, -14.675], [0.63, 2.056, -14.669], [-8.162, 10.607, -14.664], [-4.898, 9.914, -14.656], [-5.405, 6.638, -14.654], [-6.792, 8.666, -13.49], [-10.042, 9.28, -13.489], [-4.016, 4.598, -13.494], [-0.764, 3.972, -13.495], [-10.5, 6.012, -13.483], [-3.569, 7.917, -13.476], [-0.298, 7.298, -13.471], [-7.188, 5.338, -13.46], [2.961, 6.654, -13.442], [-8.617, 7.333, -12.121], [-2.156, 5.91, -12.13], [1.05, 5.294, -12.057], [-4.964, 10.115, -12.013], [-8.188, 10.598, -11.978], [-5.948, 3.273, -11.854], [-2.589, 2.622, -11.8], [0.776, 1.96, -11.747], [-5.48, 6.932, -11.597], [0.03, 4.679, -9.449], [-8.344, 10.062, -9.485], [-8.43, 4.441, -9.4], [-4.084, 4.842, -9.296], [1.907, 3.06, -9.417], [-6.169, 8.719, -9.445], [-2.121, 3.38, -9.248], [-6.148, 3.454, -9.19], [-8.366, 11.59, -7.414], [-8.428, 5.784, -7.312], [0.048, 5.864, -7.286], [-4.126, 5.915, -7.16], [-2.024, 1.506, -7.382], [-10.515, 7.348, -7.351], [-2.026, 7.471, -7.349], [-6.304, 7.319, -7.258], [-8.351, 4.429, -5.22], [-6.264, 8.96, -5.22], [-4.176, 4.429, -5.22], [-6.264, 3.055, -5.22], [-8.351, 10.334, -5.22], [2.088, 3.055, -5.22], [0.0, 4.429, -5.22], [-2.088, 3.055, -5.22], [-8.351, 5.803, -3.132], [-6.264, 7.381, -3.132], [-4.176, 5.803, -3.132], [-2.088, 7.381, -3.132], [-8.351, 11.708, -3.132], [-10.439, 7.381, -3.132], [0.0, 5.803, -3.132], [-2.088, 1.476, -3.132], [-8.351, 4.429, -1.044], [-6.264, 8.96, -1.044], [-4.176, 4.429, -1.044], [-6.264, 3.055, -1.044], [-8.351, 10.334, -1.044], [2.088, 3.055, -1.044], [0.0, 4.429, -1.044], [-2.088, 3.055, -1.044], [-8.351, 5.803, 1.044], [-6.264, 7.381, 1.044], [-4.176, 5.803, 1.044], [-2.088, 7.381, 1.044], [-8.351, 11.708, 1.044], [-10.439, 7.381, 1.044], [0.0, 5.803, 1.044], [-2.088, 1.476, 1.044], [-8.351, 4.429, 3.132], [-6.264, 8.96, 3.132], [-4.176, 4.429, 3.132], [-6.264, 3.055, 3.132], [-8.351, 10.334, 3.132], [2.088, 3.055, 3.132], [0.0, 4.429, 3.132], [-2.088, 3.055, 3.132], [-8.351, 5.803, 5.22], [-6.264, 7.381, 5.22], [-4.176, 5.803, 5.22], [-2.088, 7.381, 5.22], [-8.351, 11.708, 5.22], [-10.439, 7.381, 5.22], [0.0, 5.803, 5.22], [-2.088, 1.476, 5.22], [0.028, 4.391, 7.232], [-4.187, 4.403, 7.277], [-8.342, 10.358, 7.312], [-8.389, 4.427, 7.321], [-2.124, 8.983, 7.279], [-10.395, 8.942, 7.326], [-6.288, 8.938, 7.333], [-2.082, 3.029, 7.363], [0.034, 5.894, 9.166], [-4.203, 5.768, 9.35], [-2.118, 7.32, 9.276], [-8.342, 11.768, 9.382], [-8.378, 5.714, 9.478], [-6.31, 7.303, 9.416], [-10.401, 7.403, 9.473], [-2.077, 1.535, 9.547], [-0.074, 4.515, 11.142], [-1.988, 8.91, 11.294], [2.079, 3.305, 11.39], [-4.208, 4.454, 11.433], [-6.394, 8.936, 11.441], [-8.294, 10.523, 11.509], [-8.349, 4.239, 11.52], [-2.1, 3.148, 11.715], [-0.638, 5.497, 13.324], [-1.332, 7.799, 13.465], [-7.648, 7.837, 13.822], [2.141, 5.901, 13.843], [-4.454, 7.326, 13.84], [1.521, 2.51, 13.877], [-4.946, 4.328, 13.985], [-8.2, 4.662, 14.065], [-7.257, 11.07, 14.118], [-1.778, 3.212, 14.231], [-3.572, 1.953, 15.486], [-9.598, 6.578, 15.518], [-3.053, 5.223, 15.528], [-2.642, 8.559, 15.533], [0.175, 4.466, 15.541], [-9.143, 9.815, 15.544], [-6.343, 5.951, 15.541], [-0.348, 1.34, 15.544], [-5.877, 9.192, 15.564], [-1.25, 6.546, 16.672], [-4.913, 3.964, 16.697], [-8.182, 4.608, 16.737], [1.963, 5.907, 16.736], [-4.476, 7.243, 16.737], [-7.732, 7.87, 16.746], [-7.273, 11.154, 16.749], [-1.732, 3.25, 16.765], [1.56, 2.598, 16.774], [-3.581, 1.957, 18.04], [-3.096, 5.249, 18.042], [-9.592, 6.563, 18.058], [-9.134, 9.845, 18.065], [-2.617, 8.53, 18.057], [-6.337, 5.911, 18.061], [-5.877, 9.188, 18.065], [-0.33, 1.303, 18.068], [0.14, 4.582, 18.069], [1.998, 5.899, 19.361], [1.541, 2.614, 19.366], [-7.279, 11.154, 19.358], [-1.241, 6.554, 19.341], [-1.713, 3.271, 19.362], [-4.484, 7.215, 19.36], [-4.948, 3.933, 19.348], [-7.738, 7.872, 19.363], [-8.201, 4.598, 19.362], [-9.134, 9.84, 20.634], [-9.596, 6.56, 20.629], [-5.882, 9.186, 20.628], [0.146, 4.589, 20.632], [-0.321, 1.31, 20.634], [-3.1, 5.25, 20.622], [-3.568, 1.967, 20.626], [-6.346, 5.907, 20.626], [-2.636, 8.536, 20.626], [2.002, 5.907, 21.953], [1.538, 2.623, 21.954], [-7.281, 11.153, 21.95], [-1.244, 6.563, 21.943], [-1.711, 3.282, 21.952], [-4.491, 7.216, 21.947], [-4.954, 3.934, 21.945], [-7.744, 7.872, 21.949], [-8.207, 4.592, 21.947], [-3.567, 1.974, 23.214], [0.149, 4.594, 23.217], [-0.313, 1.312, 23.222], [-2.636, 8.529, 23.218], [-3.1, 5.248, 23.212], [-5.889, 9.179, 23.217], [-6.347, 5.895, 23.213], [-9.136, 9.838, 23.221], [-9.601, 6.554, 23.216]]}, "structure_relaxed_in_r2scan": {"lattice_angstrom": [[4.176, 5.905, 0.0], [-12.527, 5.905, 0.0], [-3.744, 3.208, 40.479]], "species": ["Si", "Si", "Si", "Si", "Si", "Si", "Si", "Si", "Si", "Si", "Si", "Si", "Si", "Si", "Si", "Si", "Si", "Si", "Mo", "Mo", "Mo", "Mo", "Mo", "Mo", "Mo", "Mo", "Mo", "Ga", "Ga", "Ga", "Ga", "Ga", "Sb", "Sb", "Sb", "Sb", "As", "As", "As", "As", "Ga", "Ga", "Ga", "Ga", "Ga", "Ga", "Ga", "Ga", "Sb", "Sb", "Sb", "Sb", "As", "Ga", "As", "Ga", "As", "Ga", "As", "Ga", "Ga", "Sb", "Ga", "Sb", "Ga", "Sb", "Ga", "Sb", "As", "Ga", "As", "Ga", "As", "Ga", "As", "Ga", "Ga", "Sb", "Ga", "Sb", "Ga", "Sb", "Ga", "Sb", "As", "Ga", "As", "Ga", "As", "Ga", "As", "Ga", "Ga", "Sb", "Ga", "Sb", "Ga", "Sb", "Ga", "Sb", "As", "As", "As", "As", "Ga", "Ga", "Ga", "Ga", "Ga", "Ga", "Sb", "Ga", "Ga", "Sb", "Sb", "Sb", "As", "Ga", "Ga", "As", "Ga", "As", "As", "Ga", "Ga", "As", "Sb", "Sb", "Sb", "Sb", "Ga", "Ga", "Ga", "Si", "Mo", "Mo", "Mo", "Mo", "Mo", "Mo", "Mo", "Mo", "Mo", "Si", "Si", "Si", "Si", "Si", "Si", "Si", "Si", "Si", "Si", "Si", "Si", "Si", "Si", "Si", "Si", "Si", "Si", "Mo", "Mo", "Mo", "Mo", "Mo", "Mo", "Mo", "Mo", "Mo", "Si", "Si", "Si", "Si", "Si", "Si", "Si", "Si", "Si", "Si", "Si", "Si", "Si", "Si", "Si", "Si", "Si", "Si", "Mo", "Mo", "Mo", "Mo", "Mo", "Mo", "Mo", "Mo", "Mo"], "cartesian_positions_angstrom": [[-6.778, 8.6, -15.984], [-10.502, 5.967, -15.993], [-3.561, 7.932, -15.987], [-10.052, 9.255, -15.986], [-0.755, 3.99, -15.991], [-0.297, 7.269, -15.995], [-4.016, 4.638, -16.0], [-7.254, 5.315, -15.979], [2.95, 6.632, -15.978], [-8.658, 7.331, -14.699], [-2.164, 5.947, -14.703], [-5.878, 3.309, -14.691], [-2.65, 2.697, -14.689], [1.116, 5.32, -14.643], [0.624, 2.023, -14.649], [-8.19, 10.585, -14.644], [-4.908, 9.914, -14.639], [-5.404, 6.606, -14.638], [-6.809, 8.667, -13.438], [-10.078, 9.298, -13.471], [-4.016, 4.584, -13.478], [-0.764, 3.958, -13.463], [-10.513, 5.977, -13.464], [-3.6, 7.892, -13.436], [-0.307, 7.299, -13.456], [-7.158, 5.293, -13.433], [2.971, 6.639, -13.384], [-8.635, 7.287, -12.19], [-2.183, 5.936, -12.169], [1.017, 5.305, -11.968], [-4.941, 10.138, -11.952], [-8.207, 10.6, -11.928], [-5.96, 3.231, -11.848], [-2.59, 2.602, -11.801], [0.855, 1.884, -11.673], [-5.554, 6.992, -11.534], [0.09, 4.688, -9.448], [-8.348, 10.091, -9.457], [-8.452, 4.39, -9.406], [-4.093, 4.843, -9.292], [1.926, 3.054, -9.334], [-6.223, 8.723, -9.372], [-2.101, 3.402, -9.264], [-6.146, 3.422, -9.214], [-8.375, 11.598, -7.395], [-8.424, 5.759, -7.314], [0.068, 5.884, -7.277], [-4.106, 5.912, -7.158], [-2.008, 1.531, -7.39], [-10.502, 7.32, -7.313], [-2.019, 7.47, -7.352], [-6.302, 7.285, -7.226], [-8.351, 4.429, -5.22], [-6.264, 8.96, -5.22], [-4.176, 4.429, -5.22], [-6.264, 3.055, -5.22], [-8.351, 10.334, -5.22], [2.088, 3.055, -5.22], [0.0, 4.429, -5.22], [-2.088, 3.055, -5.22], [-8.351, 5.803, -3.132], [-6.264, 7.381, -3.132], [-4.176, 5.803, -3.132], [-2.088, 7.381, -3.132], [-8.351, 11.708, -3.132], [-10.439, 7.381, -3.132], [0.0, 5.803, -3.132], [-2.088, 1.476, -3.132], [-8.351, 4.429, -1.044], [-6.264, 8.96, -1.044], [-4.176, 4.429, -1.044], [-6.264, 3.055, -1.044], [-8.351, 10.334, -1.044], [2.088, 3.055, -1.044], [0.0, 4.429, -1.044], [-2.088, 3.055, -1.044], [-8.351, 5.803, 1.044], [-6.264, 7.381, 1.044], [-4.176, 5.803, 1.044], [-2.088, 7.381, 1.044], [-8.351, 11.708, 1.044], [-10.439, 7.381, 1.044], [0.0, 5.803, 1.044], [-2.088, 1.476, 1.044], [-8.351, 4.429, 3.132], [-6.264, 8.96, 3.132], [-4.176, 4.429, 3.132], [-6.264, 3.055, 3.132], [-8.351, 10.334, 3.132], [2.088, 3.055, 3.132], [0.0, 4.429, 3.132], [-2.088, 3.055, 3.132], [-8.351, 5.803, 5.22], [-6.264, 7.381, 5.22], [-4.176, 5.803, 5.22], [-2.088, 7.381, 5.22], [-8.351, 11.708, 5.22], [-10.439, 7.381, 5.22], [0.0, 5.803, 5.22], [-2.088, 1.476, 5.22], [0.038, 4.401, 7.235], [-4.175, 4.399, 7.285], [-8.326, 10.377, 7.33], [-8.377, 4.44, 7.322], [-2.12, 8.983, 7.287], [-10.385, 8.957, 7.325], [-6.277, 8.953, 7.328], [-2.068, 3.029, 7.368], [0.051, 5.9, 9.168], [-4.179, 5.758, 9.36], [-2.103, 7.322, 9.29], [-8.302, 11.784, 9.412], [-8.348, 5.756, 9.455], [-6.263, 7.313, 9.4], [-10.369, 7.432, 9.474], [-2.056, 1.528, 9.544], [-0.05, 4.473, 11.114], [-2.0, 8.922, 11.307], [2.155, 3.324, 11.401], [-4.185, 4.441, 11.452], [-6.277, 8.92, 11.439], [-8.186, 10.512, 11.536], [-8.305, 4.3, 11.503], [-2.087, 3.097, 11.723], [-0.572, 5.504, 13.273], [-1.355, 7.767, 13.453], [-7.657, 7.763, 13.794], [2.123, 5.994, 13.792], [-4.547, 7.284, 13.808], [1.518, 2.477, 13.853], [-4.88, 4.234, 13.995], [-8.226, 4.668, 14.008], [-7.335, 11.11, 14.058], [-1.758, 3.214, 14.214], [-3.594, 1.957, 15.456], [-9.624, 6.567, 15.502], [-3.045, 5.235, 15.521], [-2.694, 8.533, 15.489], [0.17, 4.478, 15.501], [-9.189, 9.816, 15.523], [-6.364, 5.904, 15.51], [-0.349, 1.347, 15.524], [-5.902, 9.193, 15.514], [-1.235, 6.532, 16.673], [-4.926, 3.946, 16.684], [-8.234, 4.604, 16.713], [1.97, 5.901, 16.702], [-4.504, 7.221, 16.709], [-7.755, 7.856, 16.717], [-7.304, 11.164, 16.718], [-1.743, 3.249, 16.745], [1.541, 2.577, 16.759], [-3.588, 1.947, 18.024], [-3.117, 5.249, 18.026], [-9.611, 6.551, 18.05], [-9.152, 9.841, 18.047], [-2.63, 8.502, 18.044], [-6.354, 5.892, 18.04], [-5.889, 9.16, 18.042], [-0.347, 1.3, 18.055], [0.122, 4.591, 18.059], [1.983, 5.894, 19.34], [1.523, 2.612, 19.345], [-7.292, 11.139, 19.329], [-1.256, 6.551, 19.312], [-1.722, 3.261, 19.343], [-4.504, 7.212, 19.329], [-4.973, 3.927, 19.316], [-7.757, 7.864, 19.332], [-8.218, 4.582, 19.322], [-9.148, 9.83, 20.598], [-9.615, 6.555, 20.595], [-5.896, 9.173, 20.59], [0.134, 4.574, 20.599], [-0.339, 1.306, 20.602], [-3.115, 5.236, 20.588], [-3.576, 1.955, 20.595], [-6.36, 5.898, 20.587], [-2.648, 8.518, 20.592], [1.989, 5.897, 21.943], [1.529, 2.61, 21.945], [-7.294, 11.14, 21.938], [-1.258, 6.554, 21.937], [-1.728, 3.274, 21.942], [-4.498, 7.2, 21.934], [-4.971, 3.928, 21.933], [-7.753, 7.858, 21.935], [-8.219, 4.582, 21.932], [-3.586, 1.965, 23.213], [0.14, 4.584, 23.209], [-0.326, 1.304, 23.213], [-2.657, 8.53, 23.207], [-3.113, 5.238, 23.2], [-5.902, 9.173, 23.202], [-6.351, 5.883, 23.196], [-9.146, 9.832, 23.216], [-9.614, 6.542, 23.196]]}}], "notes_on_the_results": {"notes": ["at electron barriers under 0.19 eV the Fermi level is inside r²SCAN's own conduction band, whose electrons may hold the barrier up", "in 1 of its 3 cells the two crystals have mixed, so the interface isn't abrupt: the barrier there is that of the mixed layer found, and not of the contact's own crystal and face, and the interface energy includes the heat of that reaction, as far as this thin cell and short search let it go", "the search could add or remove atoms at the chemical potentials given, as if from a reservoir, and the interface energy includes what that gained; had the two crystals been their only source, with pure elements left over or the alloy's proportions shifted, the same cells would give 2.01 J/m², or less if those elements reacted in turn"]}, "run_times": ["structure search with the learned potential PET-MAD, 6 runs (179 to 203 atoms): 920 to 1,631 s each on 16 vCPUs (AMD EPYC).", "r²SCAN relaxation in our DFT code, 3 runs (196 to 203 atoms): 428 to 573 s each on 16 vCPUs (AMD EPYC).", "r²SCAN single point in our DFT code (203 atoms): 560 s on 60 vCPUs (Intel Xeon).", "r²SCAN single point in our DFT code, 2 runs (196 to 197 atoms): 148 to 334 s each on 60 vCPUs (Intel Xeon)."]}